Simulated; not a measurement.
{"formula": "LiBaLaTeO6", "space_group": "F-43m", "property": "refractive index and optical absorption", "method": {"name": "r²SCAN by independent particles, moved to HSE06's gap, without excitons, local fields, phonons or spin–orbit coupling", "program": "dft", "known_error": "In our tests on 54 crystals with direct gaps over 1.2 eV, it missed the refractive index measured below the gap by 3% on average, while Abbe numbers were about a quarter too high, and absorption near the edge was often only half the measured."}, "notes": ["If p, d or f levels of Te form a band edge, spin–orbit coupling mixes them, which can brighten a weak or forbidden transition, though not one that parity forbids. r²SCAN misplaces the f levels of La, so the transitions from or to them are unreliable.", "The remaining notes are on the crystal's structure and ground state.", "The gap in r²SCAN is typically 20 to 30% too narrow, by our tests."], "structure": {"cell": {"a": 8}, "sites": [["Li", "4a", 0, 0, 0], ["Ba", "4c", 0.25, 0.25, 0.25], ["La", "4d", 0.75, 0.75, 0.75], ["Te", "4b", 0.5, 0.5, 0.5], ["O", "24f", 0.2602, 0, 0]], "relaxed_in": "r²SCAN", "starting_structure": "a calculated one from the Materials Project"}, "values": {"refractive_index_at_long_wavelengths": 1.95, "electronic_permittivity": 3.82, "refractive_index_at_589_nm": 1.98, "abbe_number": 45, "onset_of_direct_absorption_at_1_per_μm_eV": 5.47, "onset_above_band_gap_eV": 0.13, "onset_of_direct_absorption_at_10_per_μm_eV": 5.57, "direct_absorption_at_589_nm_per_μm": 0, "efficiency_of_an_ideal_solar_cell_0.5_μm_thick_by_direct_absorption_percent": 0.0}, "ground_state": {"method": "r²SCAN", "program": "dft", "energy_above_hull_meV_per_atom": 23, "magnetic_order": "none"}, "notes_on_the_results": {"notes": ["Every transition is moved up by 1.41 eV, which makes the least direct gap 5.34 eV, as in HSE06. That is also its band gap.", "The transition across r²SCAN's least direct gap, at Γ, is forbidden or nearly so: its Kane energy 2|p|²/m is under 0.01 eV. The first transition at that point whose mean Kane energy is 1 eV or more lies 0.48 eV higher.", "Up to 12 eV, the mean ε₂, smoothed by 0.1 eV, has peaks of 1.5 at 5.8 eV, 4.9 at 8.2 eV and 5.2 at 11.2 eV.", "The onsets share the error of HSE06's gap. In our tests on crystals other than halides to which it gave 4 to 6 eV, HSE06 missed 14 measured band gaps by 0.4 eV on average, nearly always too narrow, and 28 edges of absorption by as much, either way."]}, "run_times": {"this_property": ["HSE06 single point (10 atoms, 4×4×4 k-mesh): 7 s on 16 vCPUs (Intel Xeon).", "r²SCAN single point with independent-particle optics (10 atoms, 5×5×5 k-mesh, 84 bands, k·p interpolation between the k-points): 22 s on 4 vCPUs (Intel Xeon).", "r²SCAN single point with independent-particle optics (10 atoms, 5×5×5 k-mesh, 1 k-point for the optics, 35 empty bands): 10 s on 4 vCPUs (Intel Xeon).", "Together these used 4.0 vCPU-minutes."]}}